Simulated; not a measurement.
{"formula": "GdH3", "space_group": "P-3c1", "property": "magnetic ground state among collinear orders", "method": {"name": "r²SCAN", "program": "dft", "known_error": "On compounds whose moments are Gd's in our tests, it told rightly whether a magnet has a net moment or is an antiferromagnet in 74 of 88, and gave a net moment to 14 of the 68 antiferromagnets. Its competing phases and elements may have used one too. Put on one zero, their energies agreed within 0.13 meV per atom in nine of ten, but about one magnetic run in fifty ended in another state."}, "notes": ["The moments are spins alone, and a site's is that within a sphere whose radius is about 0.4 of its atom's shortest bond."], "caution": "Some of these results are doubtful; see the notes after them.", "values": {"magnetic_order": "antiferromagnetic", "kind_of_order_is_decided_in_this_method": false, "net_moment_μB_per_formula_unit": 0.0, "site_moments_μB": {"Gd": [6.82, -6.82]}, "list_of_orders": [{"order": "spins opposed in 2/3 of the Gd–Gd pairs at 3.70 Å, none at 3.75 Å and 1/3 at 3.95 Å", "energy_meV_per_magnetic_atom": -2.8}, {"order": "spins opposed in 2/3 of the Gd–Gd pairs at 3.70 Å, 2/3 at 3.75 Å and 2/3 at 3.95 Å", "energy_meV_per_magnetic_atom": -2.8}, {"order": "the ground state's order (spins opposed in none of the Gd–Gd pairs at 3.70 Å, none at 3.75 Å and all at 3.95 Å)", "energy_meV_per_magnetic_atom": -2.7}, {"order": "spins opposed in 2/3 of the Gd–Gd pairs at 3.70 Å, 2/3 at 3.75 Å and 1/3 at 3.95 Å", "energy_meV_per_magnetic_atom": -2.5}, {"order": "parallel spins", "energy_meV_per_magnetic_atom": 0}]}, "structure": {"cell": {"a": 6.432, "c": 6.694}, "sites": [["Gd", "6f", 0.3366, 0, 0.25], ["H", "2a", 0, 0, 0.25], ["H", "4d", "1/3", "2/3", 0.1893], ["H", "12g", 0.0278, 0.3498, 0.908]], "relaxed_in": "r²SCAN", "starting_structure": "a measured one from the Crystallography Open Database"}, "measured": ["The measured magnetic order is antiferromagnetic (quoted by Tereshina et al., Scientific Reports, 2016).", "A real order can be non-collinear, or repeat over a longer distance than any of the few arrangements that are calculated."], "ground_state": {"method": "r²SCAN", "program": "dft", "energy_above_hull_meV_per_atom": 0}, "notes_on_the_results": {"notes": ["By their coarse meshes of k-points, the list's energies can be several meV off.", "The magnetic order is undecided, since the lowest states are too close to rank with confidence. One of them has a net moment of 2.3 μB per formula unit, and the values are for another. Spins are parallel out to 3.75 Å, and opposed in all of the Gd–Gd pairs at 3.95 Å and in all at 3.99 Å. The spins form alternating (001) layers, 3.3 Å apart.", "This is the lowest state found from 13 collinear starts. The list's distances and energies, per Gd, are from rougher runs with fewer k-points, on the structure relaxed from parallel spins. With the full k-points, and relaxed only where that promised a gain, this state lies 2.7 meV per Gd below parallel spins. Relaxing this order promised next to no gain, so its structure is the one to which the parallel start relaxed. The order that is lowest in the list has no final run to set against this one, so the pattern of the opposed spins is in doubt. The list leaves out further states, from −2.5 up. In the list, the state at 0 is a metal.", "In r²SCAN, a gap as narrow as this crystal's is often half the real one, or less."]}}